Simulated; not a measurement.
{"formula": "Hf2Co2Ir2ZnIn", "space_group": "P-4m2", "property": "magnetic moments under pressure", "method": {"name": "r²SCAN, from cells of slightly less and more volume with the shape and atoms relaxed, at 0 K", "program": "dft", "known_error": "In our tests of r²SCAN on three strongly magnetic metals, the net moment's fall with pressure was within 12% of the measured one in two of them, but three times too small in YFe₂, and in 29 crystals whose d ln m/d ln V was 1 or more, another meta-GGA found no magnetic order in half, and typically differed by a factor of two in the rest."}, "notes": ["The values leave out spin–orbit coupling.", "The remaining notes are on the crystal's structure and ground state.", "r²SCAN puts the magnetic metals Cr, Fe and Co too low in energy beside many of their compounds, so one that has been made can seem unstable, most of all where that element is among its competing phases.", "r²SCAN can give a metal moments that are too large, or that the real one lacks, and can choose the wrong order."], "values": {"log_moment_slope_with_log_volume": 1.4, "hydrostatic_bulk_modulus_GPa": 182}, "structure": {"cell": {"a": 4.437, "c": 6.301}, "sites": [["Hf", "1a", 0, 0, 0], ["Hf", "1c", 0.5, 0.5, 0.5], ["Co", "2g", 0, 0.5, 0.2409], ["Ir", "2g", 0, 0.5, 0.7568], ["Zn", "1b", 0.5, 0.5, 0], ["In", "1d", 0, 0, 0.5]], "relaxed_in": "r²SCAN", "starting_structure": "a calculated one from the Open Quantum Materials Database"}, "ground_state": {"method": "r²SCAN", "program": "dft", "energy_above_hull_meV_per_atom": 38, "magnetic_order": "antiferromagnetic"}, "notes_on_the_results": {"notes": ["With 2% less and more volume (steps of 0.02 in ln V), and the shape and atoms relaxed, in the same magnetic order, the pressure changes by +3.81 and −3.48 GPa, which is a bulk modulus of 182 GPa. Each 1% of volume changes a by 0.34% and c by 0.32%.", "The integral of the spin density's size, which is 0.48 μB per atom, changes by −2.84% when squeezed and by +2.77% when stretched, so d ln m/d ln V is 1.40."]}, "run_times": {"this_property": ["r²SCAN relaxation in a fixed cell, 6 runs (16 atoms, 360 k-points, spin-polarised): from 79 s to 2.4 min (both of those: 2 steps) on 16 vCPUs, summing to 11 min."]}}